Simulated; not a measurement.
{"formula": "GdRu2", "space_group": "Fd-3m", "property": "relaxed structure and formation energy", "method": {"name": "r²SCAN", "program": "dft", "known_error": "On alloys and other crystals with few anions or none in our tests, it missed measured formation enthalpies by 0.05 eV per atom and volumes by 1.5% on average. Its competing phases and elements may have used one too. Put on one zero, their energies agreed within 0.13 meV per atom in nine of ten, but about one magnetic run in fifty ended in another state."}, "notes": ["A learned potential took the relaxation's first steps, and DFT finished it. No distortion of lower symmetry was looked for, except any that an order of spins or orbitals brings, so the crystal may be unstable against one.", "The hull is built from a list of measured and predicted phases of these elements, in the same method. Most of those were relaxed by a learned potential and then loosely by DFT, which in a few left the potential's cell as it was.", "In our tests the cohesive energies of 22 transition metals missed by 0.4 eV per atom on average, and a compound carries its elements' errors in proportion.", "The states at the Fermi level are averaged over about 0.1 eV.", "The formation energy is relative to ferromagnetic hcp Gd and hcp Ru.", "The calculation leaves out spin–orbit coupling, which is strong on Ru, and can change or remove the moments, and with them the order and any gap.", "r²SCAN can give a metal moments that are too large, or that the real one lacks, and can choose the wrong order."], "structure": {"origin_choice": 2, "cell": {"a": 7.582}, "sites": [["Gd", "8a", 0.125, 0.125, 0.125], ["Ru", "16d", 0.5, 0.5, 0.5]], "relaxed_in": "r²SCAN", "before_relaxation": {"source": "a calculated one from the Materials Project", "space_group": "Fd-3m", "origin_choice": 2, "cell": {"a": 7.545}, "sites": [["Gd", "8a", 0.125, 0.125, 0.125], ["Ru", "16d", 0.5, 0.5, 0.5]]}}, "values": {"formation_energy_eV_per_atom": -0.25, "energy_above_hull_meV_per_atom": 0, "cohesive_energy_eV_per_atom": 5.79, "band_gap_eV": 0.0, "states_at_fermi_level_per_eV_per_atom": 0.98, "unenhanced_sommerfeld_coefficient_mJ_per_K2_per_mol_of_atoms": 2.31, "density_g_per_cm3": 10.96, "volume_Å3_per_atom": 18.16, "magnetic_order": "ferrimagnetic", "kind_of_order_is_decided_in_this_method": true, "net_moment_μB_per_formula_unit": 5.51, "dimensions_of_bonding": 3, "is_polar": false, "nearest_neighbours_Å": {"Ru–Ru": 2.68, "Gd–Ru": 3.14}, "neighbours": {"Gd": "12 Ru at 3.14 Å and 4 Gd at 3.28 Å", "Ru": "6 Ru at 2.68 Å and 6 Gd at 3.14 Å [icosahedron]"}, "lowest_mixture_of_other_formulas": [{"formula": "GdRu", "space_group": "Pm-3m", "share_of_atoms": 0.667, "formation_energy_eV_per_atom": -0.212, "structure_is_by_analogy": true}, {"formula": "Ru", "share_of_atoms": 0.333}], "energy_above_that_mixture_meV_per_atom": -109}, "measured": ["Measured on GdRu2 (P63/mmc): formation enthalpy -65.1 kJ/mol (powder, direct synthesis calorimetry).", "Measured on GdRu2 (MgZn2 type, P63/mmc): saturation moment per atom 2.1 μB (0 K)."], "notes_on_the_results": {"notes": ["Another structure of this formula, one built by analogy with a form of GdOs₂, in space group P6_3/mmc, lies 4 meV per atom below the crystal, which counts as a tie, and its volume is about 2% smaller.", "The relaxed crystal is itself among the listed phases, one from the Materials Project, and the Materials Project or the COD lists a sample in its space group."]}, "run_times": {"relaxation_and_ground_state": ["r²SCAN single point, 5 runs (spin-polarised): from 14 s (6 atoms, 5×5×5 k-mesh) to 2.0 min (12 atoms, 256 k-points, light settings) on 4 vCPUs (AMD EPYC), summing to 4.3 min.", "r²SCAN relaxation (6 atoms, 7×7×7 k-mesh, spin-polarised, 5 steps): 20 s on 4 vCPUs (AMD EPYC).", "r²SCAN single point, 8 runs (spin-polarised): from 10 s (6 atoms, 432 k-points, light settings) to 43 s (12 atoms, 256 k-points, light settings) on 4 vCPUs (AMD EPYC), summing to 2.7 min.", "r²SCAN single point (12 atoms, 216 k-points, spin-polarised, light settings): 22 s on 16 vCPUs (AMD EPYC).", "r²SCAN single point with band energies (6 atoms, 9×9×9 k-mesh, bands at 72 k-points, spin-polarised): 17 s on 4 vCPUs (AMD EPYC).", "Together these used 36 vCPU-minutes."]}}